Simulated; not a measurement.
{"material": "amorphous SiO₂/largely crystalline HfO₂ with an oxide layer of 75% Po and 25% Ra", "family": "dipole layers between amorphous silica and largely crystalline hafnia", "design": {"dopant": "Ra", "codopant": "Po", "share": 75}, "added_cations_1e14_per_cm2": {"Po": 5.44, "Ra": 1.81}, "method": "Learned potentials made this structure. NEP89 quenched the two films, and PET-MAD relaxed them, and then, with every mass set to 25 u, melted the middle of the stack at 5000 K, held it at 3200 K for 4.5 ps, cooled it to 1400 K in 9 ps and then to 100 K, and relaxed it. r²SCAN at 500 eV (PAW, Γ point, dipole correction) then relaxed it for up to 12 steps, towards 0.12 eV/Å. Atoms tagged 0 stayed where the potentials put them, and those tagged 2 moved as one body. The undoped stacks' and crystalline oxides' values were calculated beforehand in the DFT code, with the same PAW files. A threshold shift is the vacuum step of a blank, which is the same stack with a layer of HfO₂, less this stack's.", "check_against_measurements": "This method missed its check: for six elements, differences between mean shifts were 0.32 V off, where 0.25 was allowed and predicting no change gives 0.44. That supports a large change's direction, and not its size. The other quantities are unchecked. No measured shift was compared for Po. No measured shift was compared for Ra.", "limits": "There is no silicon channel, gate metal or fixed charge, and the layer was put at the interface by hand. The potentials have no explicit long-range electrostatics. PET-MAD's energies favour large dipoles more than r²SCAN's do, so it probably exaggerates differences between layers. The slab's free faces can set its gap. The melt's height is fixed by an assumed volume for each oxide, which the added thickness mostly repeats.", "note": "This is one small glass. Its step scatters from glass to glass by 0.6 to 1.2 V, depending on the layer, so only the mean of many is a prediction. A state's shares are as the DFT code divides it among the atoms, and another division would give other shares.", "zero_of_the_shifts": "The blank only adds HfO₂ to HfO₂, which should shift nothing, yet its vacuum step lies 0.26 ± 0.05 V from that of the stack with no layer, for an unknown cause. So the zero of these shifts is unsure by about that much, and those from the blank were mostly more negative than the measured ones.", "threshold_shift_of_all_cells_V": {"mean": -1.266, "standard_error": 0.074, "cells": 126, "mean_from_the_stack_with_no_layer": -0.997}, "r2SCAN": {"vacuum_step_hafnia_less_silica_eV": -0.079, "slab_gap_eV": 3.317, "highest_filled_state_shares": {"O": 0.96, "Si": 0.0, "Hf": 0.04, "Po": 0.0, "Ra": 0.0}, "lowest_empty_state_shares": {"O": 0.47, "Si": 0.02, "Hf": 0.03, "Po": 0.48, "Ra": 0.0}, "threshold_shift_V": -0.89, "largest_force_left_eV_per_angstrom": 0.339, "dopants": {"Po": {"effective_coordination_number": 3.94, "oxygen_bond_angstrom": 2.104, "share_of_its_oxygens_on_Si": 0.05, "share_of_its_oxygens_on_Hf": 0.68}, "Ra": {"effective_coordination_number": 8.07, "oxygen_bond_angstrom": 2.911, "share_of_its_oxygens_on_Si": 0.0, "share_of_its_oxygens_on_Hf": 0.83}}, "Si_O_Si_bridges": 45, "oxygens_on_one_Si": 6, "O_O_bonds": 0}, "structure_from_the_learned_potentials": {"cell_angstrom": [10.5, 10.5, 30.0], "elements": "O O O Si O O Si O O Si Si Si O O Si Si O Si O Si O Si Si Si O O Si O Si O O O Si Si O O Si O O Si O O Si O O O O O O O O O O Si O Si Si O O Si O O O O O O O O Si O O O O Hf Hf O O O O O O O O Hf Hf O O Hf O O O Hf O O O O Hf Hf O O O O Hf O Hf O O O Hf O Hf Hf O O O O O Hf Hf Hf O O O Hf Hf O O Hf O Hf O O O Hf O Hf O O O O Hf O Hf O Po O O O Ra Po O O O Po Po O Po O O O O Po O O Ra O", "tags": "0110111100111100010000100000110111010111101111010000110011100111100010102121122122212112121111111122221112222122121112211221221112222211211222111111111111111111111111", "positions_angstrom": [[9.99, 1.163, 5.427], [6.742, 1.018, 11.006], [4.932, 8.664, 13.676], [6.334, 0.602, 7.217], [10.201, 8.14, 9.37], [8.014, 5.098, 12.409], [7.267, 3.748, 11.888], [0.404, 9.335, 11.466], [8.33, 4.993, 7.92], [7.31, 4.896, 9.184], [0.059, 1.684, 9.303], [4.235, 8.755, 9.817], [8.319, 9.496, 10.636], [0.676, 2.677, 10.414], [10.016, 8.405, 7.808], [2.273, 7.023, 7.037], [2.165, 5.665, 6.139], [7.782, 6.489, 11.636], [5.89, 4.426, 8.503], [10.462, 2.546, 6.216], [2.137, 4.033, 8.208], [7.879, 7.685, 5.994], [4.243, 3.7, 11.169], [8.198, 4.75, 6.303], [9.816, 9.944, 7.307], [5.176, 10.099, 6.665], [4.969, 8.501, 6.887], [7.59, 0.715, 6.199], [5.12, 0.934, 11.026], [7.309, 6.254, 10.085], [8.616, 7.689, 7.431], [5.629, 3.944, 12.022], [1.277, 3.827, 11.408], [9.639, 8.574, 10.809], [2.608, 6.528, 8.562], [7.64, 3.714, 10.284], [9.007, 10.452, 5.982], [2.81, 3.539, 11.931], [3.93, 4.873, 10.096], [7.777, 0.361, 9.953], [2.3, 0.529, 11.576], [3.49, 7.952, 6.443], [5.045, 7.486, 12.57], [9.159, 7.328, 11.706], [9.045, 1.329, 9.771], [4.632, 0.654, 12.55], [8.546, 9.016, 5.23], [6.65, 7.206, 12.528], [6.987, 0.029, 8.582], [0.841, 7.789, 7.086], [8.214, 6.169, 5.46], [1.482, 3.083, 5.856], [4.692, 7.831, 11.033], [3.065, 0.491, 13.013], [6.249, 7.796, 6.149], [5.566, 3.624, 7.104], [2.52, 5.148, 9.345], [3.94, 6.464, 13.159], [0.967, 0.343, 9.342], [2.477, 4.132, 6.624], [10.492, 2.224, 7.799], [0.284, 3.94, 12.648], [4.72, 10.274, 10.008], [2.605, 8.904, 9.895], [2.688, 1.754, 13.918], [5.664, 2.043, 7.417], [4.088, 3.887, 6.476], [4.992, 8.235, 8.476], [1.606, 9.996, 10.556], [6.736, 4.058, 6.056], [1.36, 5.16, 10.474], [9.41, 3.754, 5.873], [3.54, 0.367, 22.756], [0.335, 10.32, 19.968], [2.128, 5.623, 23.241], [2.344, 5.609, 21.196], [8.787, 7.992, 15.295], [8.748, 2.125, 24.72], [8.75, 9.121, 24.722], [4.223, 0.261, 17.251], [1.013, 0.374, 22.956], [6.264, 3.875, 22.956], [0.691, 9.124, 24.768], [2.886, 7.826, 14.28], [10.044, 0.373, 24.348], [2.086, 9.317, 21.11], [6.2, 7.861, 16.059], [2.129, 9.123, 23.241], [1.78, 4.14, 19.008], [8.749, 5.625, 24.723], [7.338, 5.698, 21.11], [7.121, 3.959, 19.984], [4.871, 4.891, 20.269], [10.384, 2.809, 14.974], [6.368, 7.396, 19.479], [3.908, 3.051, 16.529], [5.042, 6.831, 20.765], [3.052, 3.802, 20.518], [8.792, 7.368, 22.763], [3.499, 9.121, 24.714], [8.792, 0.369, 22.765], [0.69, 2.124, 24.769], [2.252, 2.75, 15.494], [5.267, 10.16, 20.392], [1.513, 7.308, 20.428], [6.265, 0.376, 22.955], [3.539, 3.871, 22.758], [1.011, 3.873, 22.953], [4.792, 7.373, 24.343], [1.409, 1.392, 16.653], [7.38, 9.124, 23.248], [2.127, 2.124, 23.24], [4.198, 2.223, 19.629], [5.938, 2.124, 24.769], [7.619, 9.055, 21.163], [7.044, 2.267, 21.067], [0.167, 9.866, 18.005], [4.792, 0.372, 24.341], [10.044, 3.873, 24.347], [3.518, 0.408, 20.64], [2.233, 2.04, 21.17], [1.014, 7.373, 22.955], [6.265, 7.375, 22.958], [10.447, 5.091, 18.836], [4.792, 3.873, 24.342], [5.939, 5.623, 24.77], [1.902, 4.688, 15.231], [5.054, 2.066, 17.881], [3.164, 7.925, 16.166], [7.379, 2.125, 23.248], [3.497, 2.122, 24.711], [3.499, 5.625, 24.712], [0.692, 5.622, 24.767], [10.044, 7.373, 24.347], [8.849, 0.452, 14.503], [8.487, 7.324, 20.456], [3.541, 7.369, 22.756], [10.221, 5.513, 16.704], [2.216, 0.253, 19.07], [8.789, 3.872, 22.765], [7.379, 5.624, 23.25], [5.938, 9.126, 24.769], [7.251, 0.393, 20.392], [6.664, 0.853, 18.502], [7.137, 9.072, 14.611], [9.184, 0.815, 19.852], [1.189, 6.873, 18.54], [3.547, 7.46, 19.732], [3.594, 5.806, 17.405], [2.26, 10.083, 17.114], [4.51, 2.294, 10.413], [2.503, 9.714, 13.811], [10.226, 8.526, 20.38], [6.111, 9.11, 17.728], [9.725, 1.787, 13.307], [6.79, 10.391, 16.138], [9.672, 7.857, 17.179], [6.306, 3.586, 18.219], [8.832, 6.565, 18.557], [10.256, 6.032, 20.596], [7.866, 2.618, 12.882], [0.066, 5.312, 14.617], [8.162, 9.046, 18.123], [1.05, 7.054, 14.229], [8.984, 1.563, 17.106], [8.92, 3.817, 19.18]]}, "structure_after_r2SCAN": {"cell_angstrom": [10.5, 10.5, 30.0], "elements": "O O O Si O O Si O O Si Si Si O O Si Si O Si O Si O Si Si Si O O Si O Si O O O Si Si O O Si O O Si O O Si O O O O O O O O O O Si O Si Si O O Si O O O O O O O O Si O O O O Hf Hf O O O O O O O O Hf Hf O O Hf O O O Hf O O O O Hf Hf O O O O Hf O Hf O O O Hf O Hf Hf O O O O O Hf Hf Hf O O O Hf Hf O O Hf O Hf O O O Hf O Hf O O O O Hf O Hf O Po O O O Ra Po O O O Po Po O Po O O O O Po O O Ra O", "tags": "0110111100111100010000100000110111010111101111010000110011100111100010102121122122212112121111111122221112222122121112211221221112222211211222111111111111111111111111", "positions_angstrom": [[9.99, 1.163, 5.427], [6.745, 1.016, 11.076], [4.695, 8.761, 13.32], [6.334, 0.602, 7.217], [10.184, 8.128, 9.367], [7.877, 5.158, 12.406], [7.197, 3.78, 11.87], [0.424, 9.275, 11.465], [8.33, 4.993, 7.92], [7.31, 4.896, 9.184], [0.024, 1.713, 9.324], [4.221, 8.624, 9.863], [8.33, 9.516, 10.646], [0.583, 2.725, 10.438], [10.016, 8.405, 7.808], [2.273, 7.023, 7.037], [2.165, 5.665, 6.139], [7.701, 6.537, 11.606], [5.89, 4.426, 8.503], [10.462, 2.546, 6.216], [2.137, 4.033, 8.208], [7.879, 7.685, 5.994], [4.19, 3.563, 11.101], [8.198, 4.75, 6.303], [9.816, 9.944, 7.307], [5.176, 10.099, 6.665], [4.969, 8.501, 6.887], [7.59, 0.715, 6.199], [5.123, 0.855, 11.216], [7.293, 6.275, 10.044], [8.616, 7.689, 7.431], [5.562, 3.88, 11.944], [1.233, 3.851, 11.436], [9.631, 8.569, 10.808], [2.608, 6.528, 8.562], [7.645, 3.734, 10.287], [9.007, 10.452, 5.982], [2.768, 3.465, 11.873], [3.914, 4.734, 10.023], [7.746, 0.372, 9.975], [2.366, 0.374, 11.695], [3.49, 7.952, 6.443], [4.9, 7.403, 12.479], [9.105, 7.337, 11.708], [9.003, 1.347, 9.753], [4.594, 0.881, 12.762], [8.546, 9.016, 5.23], [6.538, 7.303, 12.401], [6.987, 0.029, 8.582], [0.841, 7.789, 7.086], [8.214, 6.169, 5.46], [1.482, 3.083, 5.856], [4.412, 7.418, 10.92], [3.021, 0.553, 13.184], [6.249, 7.796, 6.149], [5.566, 3.624, 7.104], [2.508, 5.139, 9.346], [3.966, 6.402, 13.339], [0.956, 0.393, 9.432], [2.477, 4.132, 6.624], [10.492, 2.224, 7.799], [0.275, 4.003, 12.688], [4.886, 9.971, 10.445], [2.622, 8.988, 9.786], [2.376, 1.847, 13.899], [5.664, 2.043, 7.417], [4.088, 3.887, 6.476], [4.992, 8.235, 8.476], [1.623, 9.987, 10.589], [6.736, 4.058, 6.056], [1.366, 5.182, 10.486], [9.41, 3.754, 5.873], [2.748, 0.206, 22.695], [-0.281, 10.2, 19.889], [1.336, 5.463, 23.18], [1.496, 5.441, 21.142], [8.788, 8.358, 15.171], [7.957, 1.964, 24.66], [7.958, 8.96, 24.661], [3.681, 0.211, 17.163], [0.221, 0.214, 22.895], [5.472, 3.715, 22.895], [-0.101, 8.964, 24.707], [3.042, 7.909, 14.433], [9.252, 0.213, 24.287], [1.338, 9.208, 21.052], [6.222, 7.829, 15.768], [1.337, 8.963, 23.181], [1.124, 4.028, 18.889], [7.958, 5.465, 24.662], [6.596, 5.601, 21.006], [6.669, 3.79, 20.009], [4.031, 4.858, 20.256], [10.088, 2.902, 14.993], [5.544, 7.227, 19.171], [3.409, 2.949, 16.644], [4.409, 6.77, 20.674], [2.303, 3.689, 20.49], [8.0, 7.208, 22.703], [2.707, 8.961, 24.653], [8.0, 0.208, 22.704], [-0.102, 1.964, 24.708], [1.827, 2.696, 15.532], [4.589, 10.1, 20.269], [0.839, 7.192, 20.399], [5.473, 0.216, 22.895], [2.747, 3.71, 22.697], [0.219, 3.713, 22.892], [4.0, 7.213, 24.282], [0.959, 1.184, 16.483], [6.588, 8.964, 23.188], [1.335, 1.964, 23.18], [3.522, 2.108, 19.688], [5.146, 1.963, 24.708], [6.804, 8.826, 21.074], [6.404, 2.064, 20.995], [-0.411, 9.753, 17.896], [4.0, 0.212, 24.281], [9.252, 3.712, 24.286], [2.842, 0.289, 20.612], [1.451, 1.878, 21.088], [0.222, 7.212, 22.894], [5.473, 7.215, 22.897], [9.826, 5.02, 18.704], [4.0, 3.713, 24.281], [5.147, 5.463, 24.709], [1.663, 4.685, 15.38], [4.494, 1.942, 18.009], [3.494, 7.996, 16.298], [6.587, 1.964, 23.187], [2.705, 1.961, 24.651], [2.707, 5.464, 24.652], [-0.1, 5.462, 24.707], [9.252, 7.212, 24.286], [8.611, 0.507, 14.392], [7.81, 7.184, 20.314], [2.749, 7.209, 22.696], [9.726, 5.479, 16.563], [1.644, 0.09, 18.974], [7.997, 3.712, 22.704], [6.587, 5.464, 23.189], [5.147, 8.965, 24.708], [6.642, 0.195, 20.279], [6.097, 0.725, 18.407], [7.103, 9.233, 14.457], [8.578, 0.689, 19.813], [0.51, 6.858, 18.47], [2.819, 7.375, 19.77], [3.336, 5.628, 17.514], [1.792, 9.949, 17.047], [4.463, 2.108, 10.417], [2.543, 9.848, 14.151], [9.514, 8.424, 20.256], [5.56, 8.975, 17.376], [9.606, 1.874, 13.346], [6.417, 10.408, 15.949], [9.109, 7.863, 17.248], [5.676, 3.53, 18.342], [8.15, 6.4, 18.448], [9.544, 5.912, 20.482], [7.802, 2.684, 12.875], [0.001, 5.53, 14.664], [7.53, 8.925, 18.181], [1.157, 7.213, 14.622], [8.451, 1.498, 17.085], [8.391, 3.64, 19.09]]}, "run_times": ["melt and quench of 2 cells with the learned potential PET-MAD, 64 runs (166 atoms): 2,063 to 6,003 s each on 4 vCPUs (AMD EPYC, Intel Xeon).", "r²SCAN relaxation, 128 runs (166 atoms): 557 to 3,109 s each on 16 vCPUs (AMD EPYC, Intel Xeon).", "HSE06 single point, 4 runs (166 atoms): 847 to 1,569 s each on 16 vCPUs (AMD EPYC, Intel Xeon)."]}